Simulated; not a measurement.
{"formula": "Sb2AsS2", "space_group": "C2/m", "property": "point defect", "of": {"defect": "Se on S's site", "site": ["S", "4i", 0.2037, 0, 0.7369]}, "method": {"name": "r²SCAN+rVV10 supercell at one k-point, searched from several starting structures in PBEsol, corrected for its size, and set against HSE06's band edges", "program": "VASP 6.6.1, with our DFT code for the band edges and the permittivity, and pydefect 0.10.1 for the correction", "known_error": "This sort of defect wasn't checked systematically, but donors' levels deeper than 0.1 eV were 0.4 eV from measured ones on average, and anion vacancies' 0.6 eV; formation energies were 0.5 eV off for Schottky and Frenkel pairs, nearly all in halides, and a like calculation of neutral oxygen vacancies was 0.8 eV off."}, "notes": ["Charges from +2 to −2 were calculated, in a supercell of 50 atoms whose images lie 10.9 Å apart. There, at one mean-value k-point, away from Γ, VASP relaxed 16 defect structures with PBEsol, and then, with r²SCAN+rVV10, the best at each charge that the defect held. A relaxation stops, often at its first step in the second functional, once it is predicted to gain under 4 meV more in the first or 8 meV in the second, and that gain is counted. One that runs out of steps may have up to 50 meV left. The size correction (after Kumagai and Oba) uses a static permittivity of 15 to over 200 by axis. Of two sites it is on the one that is lowest at a charge of 0, by 0.06 eV in PBEsol. Its other charges were started only there, and on another site its levels may differ.", "An electron that might trap itself beside it wasn't sought. Only the nearest neighbours are listed, so longer bonds may be left out."], "caution": "Some of these results are doubtful; see the notes after them.", "structure": {"cell": {"a": 10.886, "b": 3.95, "c": 12.747, "beta": 116.44}, "sites": [["Sb", "4i", 0.0499, 0, 0.3301], ["Sb", "4i", 0.1909, 0, 0.1011], ["As", "4i", 0.3949, 0, 0.5117], ["S", "4i", 0.2037, 0, 0.7369], ["S", "4i", 0.3996, 0, 0.0747]], "relaxed_in": "r²SCAN+rVV10", "starting_structure": "a measured one from the Crystallography Open Database"}, "values": {"host_band_gap_eV": 0.64, "stable_charges": [0], "transition_levels": [], "formation_energy_with_fermi_level_at_valence_band_top_eV": {"0": 0.0}, "formation_energy_with_fermi_level_in_mid_gap_eV": 0.0, "growth_for_these_energies": {"favours_the_defect": "most", "chemical_potentials_from_elements_at_0_K_eV": {"Se": -0.45, "S": -0.51}, "in_equilibrium_with": ["solid Sb₂AsSe₂ from our own calculations"]}}, "ground_state": {"method": "r²SCAN+rVV10", "program": "our DFT code", "energy_above_hull_meV_per_atom": 0, "magnetic_order": "none"}, "notes_on_the_results": {"notes": ["Aligned by the mean electrostatic potential, HSE06's valence-band top lies 0.13 eV below r²SCAN+rVV10's, and its conduction-band bottom 0.18 eV above r²SCAN+rVV10's, whose gap is 0.33 eV with the supercell's settings. These values leave out spin–orbit coupling, which narrows the ground state's gap by 0.03 eV. Unless it is said below, a deep level stays put while those edges move, so its depth changes by that edge's shift.", "The defect is neutral at every Fermi level, with no level in the gap.", "At a charge of 0, it has 3 Sb at 2.64 to 2.81 Å, where S had 3 Sb at 2.50 to 2.71 Å.", "With the Fermi level at the valence-band top, the formation energy is 1.29 eV at a charge of +2. By these runs that charge is never stable, and in a larger cell the defect may not keep it.", "The remaining notes are on the crystal's structure and ground state.", "In r²SCAN+rVV10, a gap as narrow as this crystal's is often half the real one, or less."]}, "run_times": {"this_property": ["Our DFT code, r²SCAN single point, 2 runs (10 atoms): 4 s (36 k-points) and 11 s (180 k-points) on 4 vCPUs (AMD EPYC).", "Our DFT code, r²SCAN single point with band energies (10 atoms, 120 k-points, bands at 169 k-points): 8 s on 16 vCPUs (AMD EPYC).", "Our DFT code, r²SCAN single point with band energies, 4 runs (10 atoms): from 10 s (120 k-points, bands at 10 k-points) to 22 s (108 k-points, bands at 4 k-points) on 4 vCPUs, summing to 54 s.", "Our DFT code, HSE06 single point with band energies (10 atoms, 100 k-points, bands at 3 k-points): 41 min on 16 vCPUs (AMD EPYC).", "Our DFT code, r²SCAN DFPT Γ-point phonons, permittivity and Born charges with their ground state (10 atoms, 180 k-points, 288-point k-mesh for the field's response in a reduced basis): 28 min on 16 vCPUs (AMD EPYC).", "Our DFT code, r²SCAN DFPT Γ-point phonons with their ground state (10 atoms, 735 k-points): 35 min on 16 vCPUs (AMD EPYC).", "pydefect, finite-size charge corrections, 14 runs: 2 to 3 s each on 4 vCPUs (Intel Xeon), summing to 30 s.", "Its runs, timed or not, include those on the perfect crystal, and any on an element, but not those behind its hull of competing phases."]}}